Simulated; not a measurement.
{"formula": "Cs3AuCl2", "space_group": "Immm", "property": "band gap", "method": {"name": "HSE06, without phonons or spin–orbit coupling, but for the values that name the coupling", "program": "dft", "known_error": "In our tests on 150 semiconductors to which it gave 1 to 4 eV, HSE06 missed the measured gap by 0.3 eV on average, and was up to about 1 eV too narrow in ionic ones."}, "notes": ["The change that spin–orbit coupling makes to the gap is from HSE06 made self-consistent with it.", "In our tests on 16 gaps under 4 eV, HSE06 with the coupling was 0.2 eV narrower than measured on average, and it can be 1 eV narrower in an ionic crystal.", "Coordinates of k are in the reciprocal axes of the conventional cell."], "values": {"band_gap_eV": 3.73, "gap_type": "direct", "valence_top_at": "zone-boundary point k = (0.5, 0.5, 0)", "conduction_bottom_at": "zone-boundary point k = (0.5, 0.5, 0)", "least_direct_gap_eV": 3.73, "band_gap_with_spin_orbit_eV": 3.64, "least_direct_gap_with_spin_orbit_eV": 3.64}, "structure": {"cell": {"a": 4.922, "b": 6.987, "c": 14.907}, "sites": [["Cs", "2a", 0, 0, 0], ["Cs", "4i", 0, 0, 0.3263], ["Au", "2d", 0.5, 0, 0.5], ["Cl", "4j", 0.5, 0, 0.1649]], "relaxed_in": "r²SCAN+rVV10", "starting_structure": "a calculated one from the Alexandria database"}, "ground_state": {"method": "r²SCAN+rVV10", "program": "dft", "energy_above_hull_meV_per_atom": 65, "band_gap_eV": 3.42, "band_gap_with_spin_orbit_eV": 3.31, "magnetic_order": "none"}, "run_times": {"this_property": ["HSE06 single point with band energies (6 atoms, 32 k-points, bands at 3 k-points): 13 s on 16 vCPUs (Intel Xeon).", "HSE06 single point (6 atoms, 16 k-points): 5 s on 16 vCPUs (AMD EPYC).", "HSE06+SOC single point (6 atoms, 16 k-points): 15 s on 16 vCPUs (AMD EPYC).", "Together these used 8.8 vCPU-minutes."]}}